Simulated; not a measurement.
{"formula": "BiCd2PaO6", "space_group": "R3", "property": "refractive index and optical absorption", "method": {"name": "r²SCAN by independent particles, moved to HSE06's gap, without excitons, local fields, phonons or spin–orbit coupling", "program": "dft", "known_error": "In our tests on 54 crystals with direct gaps over 1.2 eV, it missed the refractive index measured below the gap by 3% on average, while Abbe numbers were about a quarter too high, and absorption near the edge was often only half the measured."}, "notes": ["If p, d or f levels of Bi and Pa form a band edge, spin–orbit coupling mixes them, which can brighten a weak or forbidden transition, though not one that parity forbids. r²SCAN misplaces the f levels of Pa, so the transitions from or to them are unreliable.", "The onsets share the error of HSE06's gap. In our three tests on gaps that end in an empty f level, HSE06 without spin–orbit coupling lay 0 to 1.1 eV above the measured optical gap.", "Coordinates of k are in the reciprocal axes of the conventional cell.", "The remaining notes are on the crystal's structure and ground state.", "Few compounds of Pa have been made, so a missing competing phase is likelier than usual.", "Where empty 5f levels set the gap, that in r²SCAN can be far narrower than a hybrid functional's, and we haven't tested it against measurement.", "With spin–orbit coupling a gap in r²SCAN is usually too narrow, so it needn't be nearer the real one than the gap without."], "caution": "Some of these results are doubtful; see the notes after them.", "values": {"refractive_index_at_long_wavelengths": 2.16, "electronic_permittivity": 4.69, "refractive_index_at_589_nm": 2.23, "refractive_index_at_589_nm_by_polarisation": {"across c": 2.24, "along c": 2.22}, "birefringence_at_long_wavelengths": 0.025, "birefringence_at_589_nm": 0.024, "abbe_number": 23, "onset_of_direct_absorption_at_1_per_μm_eV": 4.09, "onset_above_band_gap_eV": 0.44, "onset_of_direct_absorption_at_10_per_μm_eV": 4.41, "direct_absorption_at_589_nm_per_μm": 0, "efficiency_of_an_ideal_solar_cell_0.5_μm_thick_by_direct_absorption_percent": 0.0}, "structure": {"cell": {"a": 5.826, "c": 15.336}, "sites": [["Bi", "3a", 0, 0, 0], ["Cd", "3a", 0, 0, 0.2175], ["Cd", "3a", 0, 0, 0.7202], ["Pa", "3a", 0, 0, 0.5041], ["O", "9b", 0.0012, 0.2857, 0.5975], ["O", "9b", 0.0139, 0.6442, 0.7684]], "relaxed_in": "r²SCAN", "starting_structure": "a calculated one from the Alexandria database"}, "ground_state": {"method": "r²SCAN", "program": "dft", "energy_above_hull_meV_per_atom": 71, "magnetic_order": "none"}, "notes_on_the_results": {"notes": ["Every transition is moved up by 1.18 eV, which makes the least direct gap 3.98 eV, as in HSE06. The band gap in HSE06 is 3.65 eV, and without phonons nothing is absorbed between the two.", "The transition across r²SCAN's least direct gap, at the zone-boundary point k = (0.5, 0, 0.5), is weak: its Kane energy 2|p|²/m is 0.04 eV, as a mean over polarisations (0.04 across c and 0.03 along c). The first transition at that point whose mean Kane energy is 1 eV or more lies 2.20 eV higher.", "The polarisations' onsets lie close together: their spread, from where one reaches 1 per μm to where all do, is 0.07 eV.", "Up to 11 eV, the mean ε₂, smoothed by 0.1 eV, has peaks of 3.2 at 4.9 eV, 5.2 at 5.7 eV and 6.7 at 7.3 eV.", "Spin–orbit coupling, which is left out, narrows the least direct gap by 0.26 eV, and may move the onsets by as much."]}, "run_times": {"this_property": ["HSE06 single point (10 atoms, 4×4×4 k-mesh): 34 s on 16 vCPUs (Intel Xeon).", "HSE06 single point with band energies (10 atoms, 4×4×4 k-mesh, bands at 2 k-points): 36 s on 16 vCPUs (Intel Xeon).", "r²SCAN single point with independent-particle optics (10 atoms, 5×5×5 k-mesh, 96 bands, k·p interpolation between the k-points): 44 s on 4 vCPUs (AMD EPYC).", "r²SCAN single point with independent-particle optics (10 atoms, 5×5×5 k-mesh, 1 k-point for the optics, 29 empty bands): 16 s on 4 vCPUs (AMD EPYC).", "Together these used 23 vCPU-minutes."]}}